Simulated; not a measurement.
{"formula": "NiB", "space_group": "Pnma", "property": "optical response and colour of a metal", "method": {"name": "r²SCAN", "program": "dft", "known_error": "In our tests on 21 metals, its reflectance near 633 nm missed the measured one by 4 percentage points in the median, but by 19 to 28 in copper, TiN and AuAl₂, and in an earlier test by 38 in VN."}, "notes": ["The spectrum is that of independent particles, without local fields or spin–orbit coupling. The free electrons' damping isn't calculated, but taken as 0.1 eV. The transitions between bands are smeared by 0.1 eV, and their lifetimes, which would smooth peaks and dips, are left out.", "A reflectance is a flat surface's at normal incidence, and the colour is that of its mirror reflection in daylight. They and ε are means over polarisations. The film is free-standing and has that mean ε, and the sunlight is AM1.5G. The sphere is far smaller than the wavelength, and a value for a range is a mean over photon energy.", "The lowest plasmon is taken as the first energy at which ε₁ rises through zero with an ε₂ under 2, or under 5 if that zero is sharp. The strongest peak of energy loss can lie far higher. Over 8 eV ε₁ often grazes zero, so the plasmon can be many eV wide, and another zero could have counted. Its energy hasn't been tested against measurement."], "caution": "The crystal's structure or ground state is in some doubt; see the notes after the results.", "values": {"unscreened_plasma_energy_of_free_electrons_eV": 4.72, "least_unscreened_plasma_energy_over_polarisations_eV": 4.27, "polarisation_of_plasmon_and_onset": "along c", "lowest_plasmon_eV": 9.84, "interband_onset_eV": null, "reflectance_percent": {"450 nm": 46, "550 nm": 48, "633 nm": 50, "650 nm": 50}, "permittivity_at_633_nm": {"ε1": 1.9, "ε2": 17}, "interband_ε2": {"0.5 eV": 51, "0.75 eV": 35, "1 eV": 23, "1.25 eV": 20, "1.5 eV": 17, "2 eV": 17, "3 eV": 11, "5 eV": 8.5}, "colour_CIELAB": {"L*": 75, "a*": 0, "b*": 2, "C*": 2}, "sunlight_absorbed_by_an_opaque_piece_percent": 44, "daylight_through_a_10_nm_film_percent": 27, "width_of_hyperbolic_range_eV": 0.0, "absorption_of_a_small_sphere_in_water_um2_per_um3": {"400 to 700 nm": 18, "700 to 1350 nm": 6.9}, "mean_interband_ε2_from_800_to_2500_nm": 27}, "structure": {"cell": {"a": 5.458, "b": 2.955, "c": 3.93}, "sites": [["Ni", "4c", 0.1793, 0.25, 0.1171], ["B", "4c", 0.0342, 0.25, 0.6165]], "relaxed_in": "r²SCAN", "starting_structure": "a calculated one from the Alexandria database"}, "ground_state": {"method": "r²SCAN", "program": "dft", "energy_above_hull_meV_per_atom": 10, "magnetic_order": "none"}, "notes_on_the_results": {"notes": ["The free electrons' plasma energy is 4.72 eV (4.3 along a, 4.3 along b and 5.5 along c). The plasmon is given for light polarised along c, where the crystal conducts best. That polarisation's ε₁ first rises through zero at 2.08 eV, but with an ε₂ of 10 that is too damped to count as a plasmon. The lowest zero that is sharp, or has little loss, is the plasmon at 9.84 eV.", "For light polarised along c, the ε₂ of the transitions between bands is already over 1 at 0.3 eV, the lowest energy that is looked at, so no onset is given. A clear window, in which it stays under 1 just above the plasmon, is looked for only where the plasmon lies under 5 eV.", "At 633 nm, by axis, ε is 5.4 + 24i along a, 1.7 + 17i along b and −1.3 + 11i along c. Depending on the polarisation, it reflects 53% along a, 50% along b and 46% along c, a contrast of 7 points.", "The absorption of a small sphere of it in water has no strong, clear peak between 0.5 and 5 eV, but rises to 48 μm² per μm³ by 5 eV. The sphere's plasmon needs ε₁ near −3.5 and a small ε₂.", "From 5.95 eV to 7.09 eV, ε₁ is negative for one polarisation and positive for another, and that is the widest of several such stretches. But to count as hyperbolic it has to be larger in size than ε₂ in both, and no such range is 0.05 eV wide. Within that stretch it comes nearest at 6.45 eV, where ε is 1.8 + 6.2i along a, 0.77 + 6.9i along b and −1.9 + 6.5i along c.", "The remaining notes are on the crystal's structure and ground state.", "Another structure of this formula, a measured one (COD 9008947) in space group Cmcm, lies 8 meV per atom below the crystal."]}, "run_times": {"this_property": ["r²SCAN single point with independent-particle optics (8 atoms, 924 k-points, 44 empty bands): 19 min on 4 vCPUs (AMD EPYC)."]}}